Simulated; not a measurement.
{"formula": "Rb2SrUS4", "space_group": "P2/m", "property": "magnetic ordering temperature, exchange couplings and magnons", "method": {"name": "r²SCAN+rVV10 fit to collinear orders' energies, with a classical Monte Carlo", "program": "The DFT code and UppASD 6.0.2", "known_error": "Our tests had too few crystals with such spins to give its error."}, "notes": ["These values belong to the calculated collinear order, which may well not be the real one, and another order would have others.", "The couplings are from the energies of collinear orders, with the relaxed crystal held. 16 runs were made, in cells of up to 32 atoms. The k-meshes have 20 to 48 points.", "The Curie–Weiss temperature is much rougher than an ordering temperature, and can have the wrong sign where couplings compete.", "With the same couplings, quantum spins S would have mean-field and Curie–Weiss temperatures (S + 1)/S times as large as these classical ones.", "The remaining notes are on the crystal's structure and ground state.", "A partly filled 5f shell has several states in r²SCAN, and a calculation can end in one that is up to 0.1 eV per atom above the lowest, with another gap and another ranking of the magnetic orders.", "The ground state's moments on uranium are the spins alone, without the orbital moments that spin–orbit coupling brings. The real moments on uranium, and their order, may be quite different, or they may vanish.", "r²SCAN puts the filled 5f levels of uranium too high and the empty ones too low, so the real gap may be much wider than r²SCAN's.", "r²SCAN+rVV10 can choose the wrong magnetic order, or give one to a crystal that really has none."], "caution": "Some of these results are doubtful; see the notes after them.", "structure": {"cell": {"a": 7.315, "b": 4.223, "c": 7.949, "beta": 107.68}, "sites": [["Rb", "1a", 0, 0, 0], ["Rb", "1e", 0.5, 0.5, 0], ["Sr", "1f", 0, 0.5, 0.5], ["U", "1g", 0.5, 0, 0.5], ["S", "2m", 0.262, 0, 0.6983], ["S", "2n", 0.2873, 0.5, 0.3044]], "relaxed_in": "r²SCAN+rVV10", "starting_structure": "a calculated one from the Alexandria database"}, "values": {"curie_temperature_K": null}, "ground_state": {"method": "r²SCAN+rVV10", "program": "dft", "energy_above_hull_meV_per_atom": 0, "magnetic_order": "ferromagnetic", "kind_of_order_is_decided_in_this_method": false}, "notes_on_the_results": {"notes": ["Because of the f moments of U, none of the figures below is given as a value.", "They are fitted to E = −Σ J e·e over pairs of unit vectors, so a positive J favours parallel spins. There are 5 couplings, out to 8.4 Å, which take in those of longer bonds. Of the couplings, 2 are too small to tell from none, and taken as none. The fit misses the energies by 0.22 meV per spin, where those energies span 14 meV per spin. So large a misfit could hide weak couplings that matter, so the results are rough. The spins are U 2.0 μB, by the orders' net moments. Spin–orbit coupling is left out, and the functional describes the f moments of U badly, so what follows may be far from the truth.", "The chief couplings in meV, each with the first atom's number of such neighbours: U–U +6.49 (2 at 4.22 Å), +0.34 (2 at 7.32 Å), −0.25 (2 at 8.45 Å).", "All of one atom's couplings add up to: U +13.2 meV.", "In the model this order is stable against every small turn, so no spiral, canting or other order lies lower.", "In a classical Monte Carlo (UppASD) it orders at 10 K, against 51 K in mean field. In one direction its order has next to no stiffness, since its layers or chains are hardly coupled or since couplings cancel, and a lone layer or chain of such spins never quite orders. So the Monte Carlo's figure is only an estimate: the temperature at which the order spreads across the finite sample that was simulated, or across one of its layers. Whether and where the real crystal orders would depend on its anisotropy and on quantum fluctuations, which are left out. The Curie–Weiss temperature is +51 K for these classical spins.", "Magnons, by UppASD's linear spin-wave theory without anisotropy: their band is 27 meV wide, and some spins twist almost freely, at least in one direction, so no stiffness is given for the long waves.", "The remaining notes are on the crystal's structure and ground state.", "The magnetic order is undecided, since the lowest states are too close to rank with confidence."]}, "run_times": {"this_property": ["r²SCAN+rVV10 single point, 16 runs (spin-polarised): from 8 s (16 atoms, 48 k-points) to 52 s (32 atoms, 24 k-points) on 16 vCPUs, summing to 6.7 min.", "UppASD, classical Heisenberg Monte Carlo temperature scan with the model's ground state and spin waves (1 spin and 3 couplings per cell, supercells of some thousands of spins): 17 s on 16 vCPUs (Intel Xeon).", "Together these used 1.8 vCPU-hours."]}}